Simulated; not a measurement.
{"formula": "K2CaCu2Br6", "space_group": "C2/m", "property": "relaxed structure and formation energy", "method": {"name": "r²SCAN+rVV10", "program": "dft"}, "notes": ["A learned potential took the relaxation's first steps, and DFT finished it. No distortion of lower symmetry was looked for, except any that an order of spins or orbitals brings, so the crystal may be unstable against one.", "The hull is built from a list of measured and predicted phases of these elements, in the same method. Most of those were relaxed by a learned potential and then loosely by DFT, which in a few left the potential's cell as it was.", "In our tests the cohesive energies of 22 transition metals missed by 0.4 eV per atom on average, and a compound carries its elements' errors in proportion.", "A label such as Br1 counts that element's sites, in the structure's order.", "The formation energy is relative to bcc K, fcc Ca, fcc Cu and solid Br₂.", "Our list of phases has no other structure of this formula, so none was compared.", "r²SCAN binds monovalent Cu in halides too weakly against divalent Cu and the metal, by 0.3 to 0.5 eV for each Cu atom in our tests against measurement. So it makes the real CuCl, CuBr and CuI unstable, and halides with less Cu too stable.", "r²SCAN+rVV10 puts Cu's and Ag's filled d levels too high, so such a compound's gap is typically 1 to 2 eV too narrow, and can close."], "structure": {"cell": {"a": 13.244, "b": 7.679, "c": 7.692, "beta": 121.38}, "sites": [["K", "4i", 0.2382, 0, 0.7066], ["Ca", "2a", 0, 0, 0], ["Cu", "4i", 0.4533, 0, 0.3038], ["Br", "4i", 0.2458, 0, 0.133], ["Br", "8j", 0.0617, 0.2493, 0.3173]], "relaxed_in": "r²SCAN+rVV10", "before_relaxation": {"source": "a calculated one from the Alexandria database", "space_group": "C2/m", "cell": {"a": 13.397, "b": 7.801, "c": 7.958, "beta": 121.05}, "sites": [["K", "4i", 0.2333, 0, 0.7016], ["Ca", "2a", 0, 0, 0], ["Cu", "4i", 0.4537, 0, 0.2974], ["Br", "4i", 0.246, 0, 0.1259], ["Br", "8j", 0.0609, 0.2488, 0.3117]]}}, "values": {"formation_energy_eV_per_atom": -1.423, "energy_above_hull_meV_per_atom": 68, "cohesive_energy_eV_per_atom": 3.35, "band_gap_eV": 2.44, "gap_is_direct": false, "least_direct_gap_eV": 2.51, "density_g_per_cm3": 3.6, "volume_Å3_per_atom": 30.36, "magnetic_order": "none", "dimensions_of_bonding": 3, "is_polar": false, "nearest_neighbours_Å": {"Cu–Br": 2.35, "Ca–Br": 2.86, "K–Br": 3.23}, "neighbours": {"K": "7 Br (5 at 3.23 to 3.36 and 2 at 4.00 Å) and 1 Cu at 3.95 Å [2 more Br at 4.33 Å]", "Ca": "6 Br (2 at 2.86 and 4 at 2.87 Å) [CaBr₆ octahedron, angles 84 to 96°]", "Cu": "3 Br (1 at 2.35 and 2 at 2.37 Å) and 1 Cu at 2.60 Å [CuBr₃, with angles of 109 and 122°]", "Br1": "1 Cu at 2.35 Å, 1 Ca at 2.86 Å and 3 K (1 at 3.23 and 2 at 4.00 Å)", "Br2": "1 Cu at 2.37 Å, 1 Ca at 2.87 Å and 2 K at 3.29 and 3.36 Å"}, "lowest_mixture_of_other_formulas": [{"formula": "KCaBr3", "space_group": "Cmcm", "share_of_atoms": 0.455, "formation_energy_eV_per_atom": -2.205, "structure_is_from": "the Materials Project"}, {"formula": "Cu3Br4", "space_group": "P-43m", "share_of_atoms": 0.318, "formation_energy_eV_per_atom": -0.405, "structure_is_from": "OQMD"}, {"formula": "KBr", "space_group": "Fm-3m", "share_of_atoms": 0.182, "formation_energy_eV_per_atom": -1.979, "structure_is_from": "the Materials Project"}, {"formula": "Cu", "share_of_atoms": 0.045}], "energy_above_that_mixture_meV_per_atom": 68}, "notes_on_the_results": {"notes": ["Through its 6 Br, Ca shares corners with 6 Cu. Through its 3 Br, Cu shares corners with 3 Ca. That count leaves out K.", "No moments survive from a start with parallel spins.", "The band gap is indirect, from the zone-boundary point k = (0, 0, 0.5) to Γ. The least direct gap lies at Γ. Here k is in the reciprocal axes of the conventional cell."], "on_the_method": {"known_error": "On compounds with a large volume per atom in our tests, it missed measured formation enthalpies by 0.06 eV per atom and volumes by 1.7% on average. Its competing phases and elements may have used any of our builds. Put on one zero, their energies agreed within 0.13 meV per atom in nine of ten, but about one magnetic run in fifty ended in another state."}}, "run_times": {"relaxation_and_ground_state": ["The learned potential PET-MAD, first guess at the structure, which DFT may not use (11 atoms): 9 s on 4 vCPUs (AMD EPYC).", "r²SCAN+rVV10 single point (11 atoms, 3×3×3 k-mesh, spin-polarised): 17 s on 4 vCPUs (Intel Xeon).", "r²SCAN+rVV10 single point (11 atoms, 5×5×5 k-mesh): 8 s on 16 vCPUs (Intel Xeon).", "r²SCAN+rVV10 relaxation (11 atoms, 3×3×3 k-mesh, 5 steps): 9 s on 16 vCPUs (Intel Xeon).", "r²SCAN+rVV10 single point with band energies (11 atoms, 3×3×3 k-mesh, bands at 75 k-points): 10 s on 16 vCPUs (Intel Xeon).", "r²SCAN+rVV10 single point with band energies (11 atoms, 3×3×3 k-mesh, bands at 21 k-points): 25 s on 4 vCPUs (Intel Xeon).", "Together these used 11 vCPU-minutes."]}}